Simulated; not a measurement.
{"formula": "MnRh7", "space_group": "Fm-3m", "property": "orbital make-up of the electronic states", "method": {"name": "r²SCAN, with Löwdin's projections of the states", "program": "our DFT code", "known_error": "In our tests on 61 crystals, our DFT code and VASP agreed within 0.05 eV on a centre and 1 point on a share nine times in ten, but another choice of orbitals often changes a share by 10 to 60% of itself, and typically moves a centre by 0.1 eV, or by 0.3 for an early metal's d and 0.7 for a metal's p."}, "notes": ["Our DFT code projects the states on free atoms' orbitals, made orthogonal by Löwdin's method, and our own script averages over energy, so counts and shares are approximate.", "A shell's centre is the mean energy of the middle 80% of its filled states, over all its element's atoms, and its marks are the means around their 10% and 90% points. Its count includes its share of the bonds, so a formally empty shell has one too.", "Energies are from the Fermi level, and states are counted down to −12 eV. A shell may have gaps between its marks, so its centre is a mean and needn't be a level. Weight in a distant band can pull a mark far out, and the centre too.", "Densities of states are of both spins, and are converged to about 5%, except beside narrow peaks and in dips. Those at the Fermi level are averaged over about 0.1 eV, so beside a steep edge they take in its tail.", "The rest of the states lies in shells that aren't named, such as most elements' outer s, or in no orbital, as between the atoms. Most metals' empty p shells aren't projected on, so their neighbours' counts and shares take in part of that weight.", "The remaining notes are on the crystal's structure and ground state.", "r²SCAN can give a metal moments that are too large, or that the real one lacks, and can choose the wrong order."], "caution": "The crystal's structure or ground state is in some doubt; see the notes after the results.", "structure": {"cell": {"a": 7.603}, "sites": [["Mn", "4a", 0, 0, 0], ["Rh", "4b", 0.5, 0.5, 0.5], ["Rh", "24d", 0, 0.25, 0.25]], "relaxed_in": "r²SCAN", "starting_structure": "a calculated one from the Open Quantum Materials Database"}, "values": {"filled_shells": {"Mn 3d": {"electrons_per_atom": 5.5, "centre_eV": -2.73, "lower_mark_eV": -4.9, "upper_mark_eV": -0.7}, "Rh 4d": {"electrons_per_atom": 8.2, "centre_eV": -2.96, "lower_mark_eV": -5.3, "upper_mark_eV": -0.6}}, "states_at_the_fermi_level_per_eV_per_atom": 1.06, "mean_states_per_eV_per_atom_in_ranges_from_the_fermi_level": {"−1.5 to 0 eV": 1.38, "−0.3 to 0 eV": 1.22, "0 to 0.3 eV": 1.01, "0 to 1.5 eV": 0.88}, "shares_at_the_fermi_level_percent": {"Rh 4d": 88, "Mn 3d": 6, "the rest": 7}, "states_at_the_fermi_level_per_eV_per_atom_of_its_element": {"Mn 3d": 0.5, "Rh 4d": 1.07}}, "ground_state": {"method": "r²SCAN", "program": "our DFT code", "energy_above_hull_meV_per_atom": 0, "magnetic_order": "antiferromagnetic"}, "notes_on_the_results": {"notes": ["Within 1.5 eV of the Fermi level the density of states, per eV and atom and averaged over about 0.1 eV, is highest (1.60) at −1.05 eV. Within 1.5 eV of the Fermi level it is lowest (0.31) at the upper end of that range.", "The remaining notes are on the crystal's structure and ground state.", "In its magnetic order, a distortion strains the crystal by up to 0.2%, which is averaged out in the structure that is given."]}, "run_times": {"this_property": ["Our DFT code, r²SCAN single point with density of states (16 atoms, 245 k-points, 1,296-point k-mesh for the density of states, spin-polarised): 54 s on 16 vCPUs (Intel Xeon)."]}}